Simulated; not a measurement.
{"formula": "Ba2LaSe3", "space_group": "P-3m1", "property": "Bader charges", "method": {"name": "r²SCAN+rVV10, with Bader's analysis of the density", "program": "our DFT code", "known_error": "In our tests on over 100 crystals, our DFT code's and VASP's mean charges of an element differed by 0.01 e in the median, and by about 0.3 e at most, in perchlorates, where our DFT code's match a calculation with all the electrons."}, "notes": ["A Bader charge is not an oxidation state: in a salt it's usually smaller, and in an alloy it also counts how the atoms share the space.", "Our own script averages the atoms' charges, and gives any maximum of the density on a bond between two like atoms of a non-metal or metalloid to those atoms.", "Electrons between the atoms, as in an electride, count as an atom's unless the density has a maximum there."], "values": {"mean_charges_e": {"Ba": 1.36, "La": 1.68, "Se": -1.46}, "mean_basin_volumes_Å3": {"Ba": 28.0, "La": 24.3, "Se": 38.8}}, "structure": {"cell": {"a": 4.491, "c": 11.27}, "sites": [["Ba", "2d", "1/3", "2/3", 0.3275], ["La", "1a", 0, 0, 0], ["Se", "1b", 0, 0, 0.5], ["Se", "2d", "1/3", "2/3", 0.8515]], "relaxed_in": "r²SCAN+rVV10", "starting_structure": "a calculated one from the Open Quantum Materials Database"}, "ground_state": {"method": "r²SCAN+rVV10", "program": "our DFT code", "energy_above_hull_meV_per_atom": 29, "magnetic_order": "none"}, "run_times": {"this_property": ["Our DFT code, r²SCAN+rVV10 single point with Bader charges (6 atoms, 605 k-points): 22 s on 4 vCPUs (AMD EPYC)."]}}